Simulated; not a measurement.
{"formula": "MgHfZr2C", "space_group": "P4/mmm", "property": "Bader charges", "method": {"name": "r²SCAN, with Bader's analysis of the density", "program": "our DFT code", "known_error": "In our tests on over 100 crystals, our DFT code's and VASP's mean charges of an element differed by 0.01 e in the median, and by about 0.3 e at most, in perchlorates, where our DFT code's match a calculation with all the electrons."}, "notes": ["A Bader charge is not an oxidation state: in a salt it's usually smaller, and in an alloy it also counts how the atoms share the space.", "Our own script averages the atoms' charges, and gives any maximum of the density on a bond between two like atoms of a non-metal or metalloid to those atoms.", "Electrons between the atoms, as in an electride, count as an atom's unless the density has a maximum there.", "The values leave out spin–orbit coupling."], "structure": {"cell": {"a": 4.599, "c": 4.518}, "sites": [["Mg", "1a", 0, 0, 0], ["Hf", "1c", 0.5, 0.5, 0], ["Zr", "2e", 0, 0.5, 0.5], ["C", "1d", 0.5, 0.5, 0.5]], "relaxed_in": "r²SCAN", "starting_structure": "a calculated one from the Alexandria database"}, "values": {"mean_charges_e": {"Mg": 1.42, "Hf": 0.19, "Zr": 0.58, "C": -2.78}, "mean_basin_volumes_Å3": {"Mg": 6.9, "Hf": 25.8, "Zr": 22.5, "C": 17.8}}, "ground_state": {"method": "r²SCAN", "program": "our DFT code", "energy_above_hull_meV_per_atom": 74, "magnetic_order": "none"}, "run_times": {"this_property": ["Our DFT code, r²SCAN single point with Bader charges (5 atoms, 896 k-points): 32 s on 4 vCPUs (Intel Xeon)."]}}